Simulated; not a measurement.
{"formula": "CsNa2CuO2", "space_group": "I4/mmm", "property": "band gap", "method": {"name": "HSE06, without phonons or spin–orbit coupling, but for the values that name the coupling", "program": "dft", "known_error": "In our tests on 80 compounds of Cu or Ag, HSE06 missed the measured gap by 0.35 eV on average, and was usually too narrow."}, "notes": ["Coordinates of k are in the reciprocal axes of the conventional cell.", "The remaining notes are on the crystal's structure and ground state.", "r²SCAN binds monovalent Cu in oxides too weakly against divalent Cu and the metal, by about 0.1 eV for each Cu atom in our test against measurement. So it makes Cu₂O unstable against CuO and Cu, though the real one is stable."], "values": {"band_gap_eV": 3.53, "gap_type": "indirect", "valence_top_at": "zone-boundary point k = (0, 0, 1)", "conduction_bottom_at": "Γ", "least_direct_gap_eV": 3.83, "least_direct_gap_at": "zone-boundary point k = (0.5, 0, 0.5)", "band_gap_with_spin_orbit_eV": 3.5}, "structure": {"cell": {"a": 4.608, "c": 9.976}, "sites": [["Cs", "2a", 0, 0, 0], ["Na", "4d", 0, 0.5, 0.25], ["Cu", "2b", 0, 0, 0.5], ["O", "4e", 0, 0, 0.3199]], "relaxed_in": "r²SCAN", "starting_structure": "a calculated one, made by putting other elements into a structure from the Materials Project or the Crystallography Open Database and relaxing it with the learned potential PET-OMat"}, "ground_state": {"method": "r²SCAN", "program": "dft", "energy_above_hull_meV_per_atom": 1, "band_gap_eV": 2.35, "magnetic_order": "none"}, "notes_on_the_results": {"notes": ["The gap with spin–orbit coupling is HSE06's, less the 0.03 eV that the coupling takes from the gap in r²SCAN on this structure."]}, "run_times": {"this_property": ["HSE06 single point with band energies (6 atoms, 75 k-points, bands at 5 k-points): 10 s on 16 vCPUs (Intel Xeon).", "r²SCAN+SOC single point with band energies (6 atoms, 75 k-points, with a search for the band edges over many further k-points): 7 s on 16 vCPUs (Intel Xeon).", "Together these used 4.5 vCPU-minutes.", "Of these, the runs added for a study of the band edges with spin–orbit coupling (methods run: r²SCAN+SOC) used 1.9 vCPU-minutes.", "A calculation may also rest on runs that weren't added for it."]}}